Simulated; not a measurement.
{"fragment": "CF3", "formula": "CF3", "face": "Rh(111)", "about": "Part of a network of reactions for the thermal atomic layer deposition of Rh on itself. The slab was cut from the crystal at rev-vdW-DF2's lattice (a = 3.811 Å), and is 6.6 Å thick, with its lowest 50% of atoms held. In rev-vdW-DF2's tests of this slab with Cl, CO and an adatom, a finer k-mesh than the energies' moved an energy of adsorption by up to 0.01 eV (0.6%), a wider cell (where the site was the same) by 0.04 eV (2.1%), and more held layers by 0.06 eV (3.0%), where the percentages are of those energies' mean size. The clean slab has no moment in rev-vdW-DF2, but r²SCAN+rVV10 has a magnetic state that is 3 meV an atom lower, which isn't used.", "method": "Plane-wave PAW DFT. rev-vdW-DF2 made the structures and vibrations, from starts that learned potentials proposed, and r²SCAN+rVV10, optB88-vdW and RPBE are single points on those structures. optB88-vdW is close kin to rev-vdW-DF2, so their agreement shows little, and RPBE has no dispersion, so it binds large fragments too weakly. A star marks what is adsorbed. Each fragment is alone in its cell on a clean face, where a film that grows is crowded and rough. Energies are electronic, with no zero-point energy unless they say so. The slab is Rh64, with its lowest 32 atoms held, in a cell of 1.01 nm² by 22.5 Å, with a dipole correction. Its k-mesh is 2×2 shifted for structures and 3×3 shifted for energies, which are extrapolated from a Gaussian smearing of 0.2 eV. Each energy had a search for lower electronic states. rev-vdW-DF2's also tested for a magnet, and the other methods have spin only where it found one. Free molecules and solids were relaxed in rev-vdW-DF2 too, in cells and meshes of their own, and each method has one cutoff for them and the slab. Atoms count as bonded within 1.22 times the sum of their covalent radii plus 0.1 Å, and hollows of different stacking aren't told apart. Wavenumbers are with the slab held still, so by the reduced mass the stretch of a bond to one of its atoms is too low, by up to about half where that atom is much the lighter.", "search": "The learned potential PET-MAD relaxed 112 starts, which were made by docking it at random sites. It then tried 64 changes to the lowest. Another learned potential relaxed 144 more starts. DFT relaxed 2 of the proposed structures.", "known_errors": ["Against 9 binding energies of H, O and small molecules on Ru, Rh and Ir, derived from measurements, the mean absolute error was 0.33 eV (29% of the mean size) in rev-vdW-DF2, 0.49 (43%) in r²SCAN+rVV10, 0.33 (29%) in optB88-vdW and 0.29 (25%) in RPBE. In rev-vdW-DF2, all of them were too strong. RPBE's error is mostly that of NH₃ and two alkanes, which it binds too weakly or not at all. In rev-vdW-DF2, 7 differences between them of over 0.2 eV (0.61 on average) were 25% off, and 100% had the right sign. So rev-vdW-DF2 missed our pass mark (0.2 eV and 25%, with differences under 50% off and 85% right in sign). Trends between faces are barely tested. No measured case had a halogen, a precursor or a large ligand, or was on Mo or a compound.", "A random 75 early fragments were searched again, about three times as hard and from another seed. In rev-vdW-DF2 that found a state over 0.1 eV lower (3% of a mean formation energy) in 6 of them, by at most 0.8 eV. The larger ones among them had had about 50 to 65 starts on PET-MAD, where later ones have 112."], "formation_energy_eV": {"reaction": "3 HF(g) + CH4(g) → CF3* + 3.5 H2(g)", "rev-vdW-DF2": 2.1, "r²SCAN+rVV10": 2.0, "optB88-vdW": 1.96, "RPBE": 2.98, "range": "1.02 eV, 45% of their mean size (0.14 eV without RPBE)", "signs": "agree"}, "in_rev-vdW-DF2": {"bonded": "C to 1 Rh", "bonds_to_the_slab_Å": {"C2–Rh(s)": [2.04]}, "own_bonds_Å": {"F1–C2": 1.37, "C2–F3": 1.37, "C2–F4": 1.37}, "bader_charge_e": -0.34, "bader_charges_e": {"F1": -0.63, "C2": 1.55, "F3": -0.63, "F4": -0.63}, "work_function_eV": {"clean": 5.43, "with_it": 5.84}, "d_band_centre_of_the_bonded_atoms_when_clean_eV": -1.77, "largest_move_of_a_slab_atom_Å": 0.15, "wavenumbers_cm-1": "21 38 39 218 222 222 487 487 679 953 954 970", "structure_Å": "F1 0.00 0.00 2.73; C2 -1.26 0.04 2.18; F3 -1.86 1.15 2.73; F4 -1.93 -1.03 2.72; Rh(s) -1.25 0.04 0.15"}, "run_times": ["a search for a fragment's poses with the learned potential PET-MAD (68 atoms): 298 s on 16 vCPUs (AMD EPYC).", "relaxations with a learned potential, and not DFT (68 atoms): 14 s on one shared H100.", "rev-vdW-DF2 relaxation of a slab, 3 runs (64 to 68 atoms): 27 to 489 s each on 16 vCPUs (AMD EPYC, Intel Xeon).", "rev-vdW-DF2 single point on a slab, with a search for lower electronic states, 3 runs (64 to 68 atoms): 21 to 468 s each on 16 vCPUs (AMD EPYC).", "r²SCAN+rVV10 single point on a slab, with a search for lower electronic states, 2 runs (64 to 68 atoms): 103 to 107 s each on 16 vCPUs (AMD EPYC).", "optB88-vdW single point on a slab, with a search for lower electronic states, 2 runs (64 to 68 atoms): 43 to 76 s each on 16 vCPUs (AMD EPYC, Intel Xeon).", "RPBE single point on a slab, with a search for lower electronic states, 2 runs (64 to 68 atoms): 26 to 36 s each on 16 vCPUs (AMD EPYC).", "rev-vdW-DF2 force constants of an adsorbate by finite differences in the DFT code (68 atoms): 660 s on 16 vCPUs (Intel Xeon)."]}